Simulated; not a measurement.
{"fragment": "SiF2CH3", "formula": "SiCH3F2", "face": "Pt(111)", "about": "Part of a network of reactions for the thermal atomic layer deposition of Pt on itself. The slab was cut from the crystal at rev-vdW-DF2's lattice (a = 3.954 Å), and is 6.8 Å thick, with its lowest 50% of atoms held. In rev-vdW-DF2's tests of this slab with Cl, CO and an adatom, a finer k-mesh than the energies' moved an energy of adsorption by up to 0.02 eV (1.5%), a wider cell (where the site was the same) by 0.03 eV (1.7%), and more held layers by 0.04 eV (2.7%), where the percentages are of those energies' mean size.", "method": "Plane-wave PAW DFT. rev-vdW-DF2 made the structures and vibrations, from starts that learned potentials proposed, and r²SCAN+rVV10, optB88-vdW and RPBE are single points on those structures. optB88-vdW is close kin to rev-vdW-DF2, so their agreement shows little, and RPBE has no dispersion, so it binds large fragments too weakly. A star marks what is adsorbed. Each fragment is alone in its cell on a clean face, where a film that grows is crowded and rough. Energies are electronic, with no zero-point energy unless they say so. The slab is Pt76, with its lowest 38 atoms held, in a cell of 1.29 nm² by 25 Å, with a dipole correction. Its k-mesh is 2×2 shifted for structures and 3×3 shifted for energies, which are extrapolated from a Gaussian smearing of 0.2 eV. Each energy had a search for lower electronic states. rev-vdW-DF2's also tested for a magnet, and the other methods have spin only where it found one. Free molecules and solids were relaxed in rev-vdW-DF2 too, in cells and meshes of their own, and each method has one cutoff for them and the slab. Atoms count as bonded within 1.22 times the sum of their covalent radii plus 0.1 Å, and hollows of different stacking aren't told apart. Wavenumbers are with the slab held still, so by the reduced mass the stretch of a bond to one of its atoms is too low, by up to about half where that atom is much the lighter.", "search": "The learned potential PET-MAD relaxed 112 starts, which were made by docking it at random sites. It then tried 64 changes to the lowest. Another learned potential relaxed 144 more starts. DFT relaxed 4 of the proposed structures.", "known_errors": ["Against 9 binding energies of H, O and small molecules on Ru, Rh and Ir, derived from measurements, the mean absolute error was 0.33 eV (29% of the mean size) in rev-vdW-DF2, 0.49 (43%) in r²SCAN+rVV10, 0.33 (29%) in optB88-vdW and 0.29 (25%) in RPBE. In rev-vdW-DF2, all of them were too strong. RPBE's error is mostly that of NH₃ and two alkanes, which it binds too weakly or not at all. In rev-vdW-DF2, 7 differences between them of over 0.2 eV (0.61 on average) were 25% off, and 100% had the right sign. So rev-vdW-DF2 missed our pass mark (0.2 eV and 25%, with differences under 50% off and 85% right in sign). Trends between faces are barely tested. No measured case had a halogen, a precursor or a large ligand, or was on Mo or a compound.", "A random 75 early fragments were searched again, about three times as hard and from another seed. In rev-vdW-DF2 that found a state over 0.1 eV lower (3% of a mean formation energy) in 6 of them, by at most 0.8 eV. The larger ones among them had had about 50 to 65 starts on PET-MAD, where later ones have 112."], "formation_energy_eV": {"reaction": "CH4(g) + SiH4(g) + 2 HF(g) → SiF2CH3* + 3.5 H2(g)", "rev-vdW-DF2": -3.83, "r²SCAN+rVV10": -4.22, "optB88-vdW": -3.99, "RPBE": -2.79, "range": "1.43 eV, 39% of their mean size (0.39 eV without RPBE)", "signs": "agree"}, "in_rev-vdW-DF2": {"bonded": "Si to 1 Pt", "bonds_to_the_slab_Å": {"Si5–Pt(s)": [2.31]}, "own_bonds_Å": {"C1–H2": 1.1, "C1–H3": 1.1, "C1–H4": 1.1, "C1–Si5": 1.86, "Si5–F6": 1.61, "Si5–F7": 1.61}, "bader_charge_e": 0.54, "bader_charges_e": {"C1": -0.73, "H2": 0.03, "H3": 0.03, "H4": 0.04, "Si5": 2.87, "F6": -0.85, "F7": -0.85}, "work_function_eV": {"clean": 5.95, "with_it": 5.9}, "d_band_centre_of_the_bonded_atoms_when_clean_eV": -2.18, "largest_move_of_a_slab_atom_Å": 0.17, "wavenumbers_cm-1": "13 33 34 149 156 172 183 226 299 378 674 757 763 815 865 1225 1386 1393 2937 3020 3029", "structure_Å": "C1 0.00 0.00 3.35; H2 0.85 -0.64 3.07; H3 -0.94 -0.51 3.09; H4 0.03 0.17 4.44; Si5 0.10 1.64 2.48; F6 -1.12 2.55 3.00; F7 1.42 2.40 3.00; Pt(s) 0.10 1.54 0.17"}, "run_times": ["a search for a fragment's poses with the learned potential PET-MAD (83 atoms): 527 s on 16 vCPUs (Intel Xeon).", "relaxations with a learned potential, and not DFT (83 atoms): 15 s on one shared H100.", "rev-vdW-DF2 relaxation of a slab, 5 runs (76 to 83 atoms): 85 to 434 s each on 16 vCPUs (AMD EPYC, Intel Xeon).", "rev-vdW-DF2 single point on a slab, with a search for lower electronic states, 3 runs (76 to 83 atoms): 26 to 897 s each on 16 vCPUs (AMD EPYC, Intel Xeon).", "r²SCAN+rVV10 single point on a slab, with a search for lower electronic states, 2 runs (76 to 83 atoms): 201 to 294 s each on 16 vCPUs (AMD EPYC).", "optB88-vdW single point on a slab, with a search for lower electronic states, 2 runs (76 to 83 atoms): 106 to 196 s each on 16 vCPUs (AMD EPYC, Intel Xeon).", "RPBE single point on a slab, with a search for lower electronic states, 2 runs (76 to 83 atoms): 88 to 174 s each on 16 vCPUs (Intel Xeon).", "rev-vdW-DF2 force constants of an adsorbate by finite differences in the DFT code, 2 runs (83 atoms): 570 to 616 s each on 16 vCPUs (AMD EPYC)."]}